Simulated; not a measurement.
{"formula": "Mn13Cr3O32", "space_group": "C2/m", "property": "Bader charges", "method": {"name": "r²SCAN+U (U = 1.7 eV on Mn and 1 eV on Cr), with Bader's analysis of the density", "program": "our DFT code", "known_error": "In our tests on over 100 crystals, our DFT code's and VASP's mean charges of an element differed by 0.01 e in the median, and by about 0.3 e at most, in perchlorates, where our DFT code's match a calculation with all the electrons."}, "notes": ["A Bader charge is not an oxidation state: in a salt it's usually smaller, and in an alloy it also counts how the atoms share the space.", "Our own script averages the atoms' charges, and gives any maximum of the density on a bond between two like atoms of a non-metal or metalloid to those atoms.", "The remaining notes are on the crystal's structure and ground state.", "In our tests on oxides, the gap in r²SCAN with a U missed measured ones by 0.5 eV on average, and was about as often too wide as too narrow.", "r²SCAN+U can choose the wrong magnetic order, or give one to a crystal that really has none."], "values": {"mean_charges_e": {"Mn": 1.99, "Cr": 2.06, "O": -1.0}, "mean_basin_volumes_Å3": {"Mn": 6.8, "Cr": 6.9, "O": 13.2}}, "structure": {"cell": {"a": 11.456, "b": 11.434, "c": 9.902, "beta": 125.19}, "sites": [["Mn", "2a", 0, 0, 0], ["Mn", "4f", 0.25, 0.25, 0.5], ["Mn", "4i", 0.2494, 0, -0.0001], ["Mn", "8j", 0.2493, 0.1247, 0.2493], ["Mn", "8j", 0.2498, 0.1251, 0.7501], ["Cr", "2b", 0, 0.5, 0], ["Cr", "4h", 0, 0.2506, 0.5], ["O", "4i", 0.1316, 0, 0.235], ["O", "4i", 0.1471, 0, 0.7648], ["O", "4i", 0.3519, 0, 0.2347], ["O", "4i", 0.3665, 0, 0.7645], ["O", "8j", 0.1316, 0.1104, 0.0142], ["O", "8j", 0.1331, 0.1402, 0.5155], ["O", "8j", 0.1338, 0.2506, 0.7361], ["O", "8j", 0.134, 0.3605, 0.5161], ["O", "8j", 0.1339, 0.39, 0.0154], ["O", "8j", 0.1473, 0.2501, 0.2649]], "relaxed_in": "r²SCAN+U (U = 1.7 eV on Mn and 1 eV on Cr)", "starting_structure": "a calculated one from the Materials Project"}, "ground_state": {"method": "r²SCAN+U", "program": "our DFT code", "energy_above_hull_meV_per_atom": 106, "magnetic_order": "ferromagnetic"}, "run_times": {"this_property": ["Our DFT code, r²SCAN+U single point with Bader charges (48 atoms, 96 k-points, spin-polarised): 6.1 min on 16 vCPUs (Intel Xeon)."]}}